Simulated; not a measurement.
{"formula": "AgAsSe2", "space_group": "R-3m", "property": "the band gap in LAK, TASK, mTASK or HLE17, semilocal stand-ins for a hybrid", "method": {"name": "a meta-GGA made for gaps, starting from the crystal as relaxed in r²SCAN", "program": "VASP 6.6.1", "settings": {"functional": "TASK"}, "run_in": "TASK", "in_general": "Each meta-GGA is self-consistent on the ground state's structure and magnetic order, without spin–orbit coupling. Against measured gaps, our mean signed errors for s–p semiconductors and for insulators over 4.5 eV were: TASK +0.1 and −0.5 eV, mTASK +0.4 and +0.5, LAK −0.2 and −2.4, HLE17 −0.3 and −1.7, and r²SCAN −0.6 and −2.5. All were low for oxides with empty d shells, and TASK averaged −0.7 in oxides and fluorides. VASP gives the levels, and our own scripts find the band edges. Any check in GPAW calls Libxc through a wrapper of our own for LAK and HLE17, and makes some of its PAW files afresh."}, "values": {"band_gap_in_TASK_in_eV": 0.37, "excess_of_the_least_direct_gap_over_the_band_gap_in_TASK_in_eV": 0.85}, "structure": {"cell": {"a": 3.892, "c": 19.619}, "sites": [["Ag", "3a", 0, 0, 0], ["As", "3b", 0, 0, 0.5], ["Se", "6c", 0, 0, 0.2454]], "relaxed_in": "r²SCAN", "starting_structure": "a measured one from the Crystallography Open Database"}, "notes_on_the_results": {"notes": ["Band gap in TASK, by VASP, on the structure that r²SCAN gave: 0.37 eV, indirect, from a point near k = (0.21, 0.21, 0) to a point near k = (0.24, 0.23, 1.49). The least direct gap is 1.22 eV, at a point near k = (0, 0.19, 0.16). Here k is in the reciprocal axes of the conventional cell.", "Band gap in r²SCAN itself, by our DFT code in the ground state: 0.11 eV, indirect, from a point near k = (0.21, 0.21, 0) to a point near k = (0, 0.18, 0.35)."]}, "run_times": {"this_calculation": ["VASP, TASK ground state and band-edge search (4 atoms, 256 k-points): 72 s on 16 vCPUs (Intel Xeon)."]}}